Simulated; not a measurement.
{"formula": "BaIn2ThCl8", "space_group": "Pmmm", "property": "orbital make-up of the electronic states", "method": {"name": "r²SCAN+rVV10, with Löwdin's projections of the states", "program": "our DFT code", "known_error": "In our tests on 61 crystals, our DFT code and VASP agreed within 0.05 eV on a centre and 1 point on a share nine times in ten, but another choice of orbitals often changes a share by 10 to 60% of itself, and typically moves a centre by 0.1 eV, or by 0.3 for an early metal's d and 0.7 for a metal's p."}, "notes": ["Our DFT code projects the states on free atoms' orbitals, made orthogonal by Löwdin's method, and our own script averages over energy, so counts and shares are approximate.", "A shell's centre is the mean energy of the middle 80% of its filled states, over all its element's atoms, and its marks are the means around their 10% and 90% points. Its count includes its share of the bonds, so a formally empty shell has one too.", "Energies are from the valence-band top, and states are counted down to −12 eV, or −17 for Ba 5p, In 5s, In 5p, Th 6d and Cl 3p. A shell may have gaps between its marks, so its centre is a mean and needn't be a level. Weight in a distant band can pull a mark far out, and the centre too.", "The shares of the highest filled and the lowest empty state are means over any states that are degenerate with them. Those within 0.3 eV can differ, since a flatter band nearby can outweigh that state.", "In reality the 5f states of Th are much changed by spin–orbit coupling and by correlation, which are left out, so their figures are only a rough guide.", "The rest of the states lies in shells that aren't named, such as most elements' outer s, or in no orbital, as between the atoms. Most metals' empty p shells aren't projected on, so their neighbours' counts and shares take in part of that weight.", "The empty d shell of Ba is projected on for the shares, and not for the counts.", "The d shells of Ba and Th are wide enough to take in part of the neighbours' states, so their weight in the filled states can be too high.", "The f shell of Th is empty in the free atom, so its count is mixed in from other states, and its weight in the filled states depends much on the projection.", "r²SCAN puts the empty f levels of Th too low, so their share of the lowest empty states can be too high.", "These states are calculated without spin–orbit coupling, which would split Ba 5p, In 5p, Th 5f and Th 6d.", "The remaining notes are on the crystal's structure and ground state.", "The gap of a halide in r²SCAN+rVV10 is typically 25 to 35% too narrow, by our tests."], "structure": {"cell": {"a": 4.908, "b": 7.512, "c": 9.9}, "sites": [["Ba", "1a", 0, 0, 0], ["In", "2t", 0.5, 0.5, 0.2416], ["Th", "1c", 0, 0, 0.5], ["Cl", "2o", 0.5, 0.2521, 0], ["Cl", "2p", 0.5, 0.207, 0.5], ["Cl", "4u", 0, 0.223, 0.2771]], "relaxed_in": "r²SCAN+rVV10", "starting_structure": "a calculated one from the Alexandria database"}, "values": {"filled_shells": {"Ba 5p": {"electrons_per_atom": 6.0, "centre_eV": -12.08, "lower_mark_eV": -12.5, "upper_mark_eV": -11.9}, "In 5s": {"electrons_per_atom": 1.9, "centre_eV": -1.94, "lower_mark_eV": -4.8, "upper_mark_eV": -0.2}, "In 5p": {"electrons_per_atom": 0.7, "centre_eV": null, "lower_mark_eV": null, "upper_mark_eV": -2.3}, "Th 6d": {"electrons_per_atom": 1.9, "centre_eV": null, "lower_mark_eV": null, "upper_mark_eV": -2.7}, "Th 5f": {"electrons_per_atom": 0.6, "centre_eV": -2.91, "lower_mark_eV": -4.1, "upper_mark_eV": -1.3}, "Cl 3p": {"electrons_per_atom": 5.5, "centre_eV": -3.05, "lower_mark_eV": -4.5, "upper_mark_eV": -1.9}}, "shares_within_0.3_eV_of_the_valence_band_top_percent": {"In 5s": 54, "Cl 3p": 41, "Th 5f": 1, "In 5p": 1, "the rest": 1}, "shares_within_0.3_eV_of_the_conduction_band_bottom_percent": {"Th 5f": 92, "Cl 3p": 2, "Th 6d": 2, "In 5p": 1, "the rest": 2}, "shares_of_the_highest_filled_state_percent": {"In 5s": 53, "Cl 3p": 45, "In 5p": 1, "the rest": 1}, "shares_of_the_lowest_empty_state_percent": {"Th 5f": 95, "In 5p": 1, "Ba 5d": 1, "Cl 3p": 1, "the rest": 2}}, "ground_state": {"method": "r²SCAN+rVV10", "program": "our DFT code", "energy_above_hull_meV_per_atom": 62, "magnetic_order": "none"}, "notes_on_the_results": {"notes": ["Part of In 5p lies far down, among the s bands, which pull its lower mark down to −15.2 eV, and can pull its centre too, which comes out at −5.64 eV, so neither is given as a value.", "Part of Th 6d lies far down, among the s bands, which pull its lower mark down to −15.4 eV, and can pull its centre too, which comes out at −5.87 eV, so neither is given as a value.", "The highest energy at which Ba 5p holds most of the states is −11.83 eV, and the next band begins 6.65 eV above that."]}, "run_times": {"this_property": ["Our DFT code, r²SCAN+rVV10 single point with density of states, 2 runs (12 atoms, 60 k-points, 576-point k-mesh for the density of states): 15 to 36 s each on 16 vCPUs.", "Of these, the runs added for the analysis of the shells (methods run: r²SCAN+rVV10) used 4.0 vCPU-minutes.", "Of these, the runs added for the analysis of the band edges (methods run: r²SCAN+rVV10) used 9.6 vCPU-minutes.", "A calculation may also rest on runs that weren't added for it."]}}